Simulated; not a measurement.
{"formula": "AgRhS2", "space_group": "P6_3/mmc", "property": "refractive index and optical absorption", "method": {"name": "r²SCAN by independent particles, moved to HSE06's gap, without excitons, local fields, phonons or spin–orbit coupling", "program": "dft", "known_error": "In our tests on 54 crystals with direct gaps over 1.2 eV, it missed the refractive index measured below the gap by 3% on average, while Abbe numbers were about a quarter too high, and absorption near the edge was often only half the measured."}, "notes": ["The onsets share the error of HSE06's gap. In our tests on 13 compounds of Ru, Rh or Os without moments, to which it gave under 2.3 eV, HSE06's gap was always wider than the measured one, by 0.35 eV on average.", "Coordinates of k are in the reciprocal axes of the conventional cell.", "The remaining notes are on the crystal's structure and ground state.", "r²SCAN puts Cu's and Ag's filled d levels too high, so such a compound's gap is typically 0.6 to 1.1 eV too narrow, and can close."], "caution": "Some of these results are doubtful; see the notes after them.", "structure": {"cell": {"a": 3.533, "c": 14.299}, "sites": [["Ag", "2c", "1/3", "2/3", 0.25], ["Rh", "2a", 0, 0, 0], ["S", "4f", "1/3", "2/3", 0.084]], "relaxed_in": "r²SCAN", "starting_structure": "a calculated one from the Alexandria database"}, "values": {"refractive_index_at_long_wavelengths": 3.22, "electronic_permittivity": 10.3, "refractive_index_at_589_nm": 4.14, "refractive_index_at_589_nm_by_polarisation": {"across c": 3.88, "along c": 4.67}, "birefringence_at_long_wavelengths": 0.04, "birefringence_at_589_nm": 0.791, "abbe_number": null, "onset_of_direct_absorption_at_1_per_μm_eV": 1.99, "onset_above_band_gap_eV": 0.36, "onset_of_direct_absorption_at_10_per_μm_eV": 2.19, "direct_absorption_at_589_nm_per_μm": 5.8, "efficiency_of_an_ideal_solar_cell_0.5_μm_thick_by_direct_absorption_percent": 17.9}, "ground_state": {"method": "r²SCAN", "program": "dft", "energy_above_hull_meV_per_atom": 0, "magnetic_order": "none"}, "notes_on_the_results": {"notes": ["Every transition is moved up by 0.82 eV, which makes the least direct gap 1.99 eV, as in HSE06. The band gap in HSE06 is 1.63 eV, and without phonons nothing is absorbed between the two.", "The transition across r²SCAN's least direct gap, at a point near k = (0.27, 0.02, 0), is weak: its Kane energy 2|p|²/m is 0.42 eV, as a mean over polarisations (0.00 across c and 1.3 along c). The first transition at that point whose mean Kane energy is 1 eV or more lies 1.46 eV higher.", "Some polarisation reaches 1 per μm at 1.99 eV, and at 2.22 eV all of them do, a spread of 0.23 eV. By axis, it is first reached at 2.22 eV across c and 1.99 eV along c.", "Up to 9 eV, the mean ε₂, smoothed by 0.1 eV, has peaks of 12 at 2.9 eV, 13 at 3.9 eV and 4.0 at 8.4 eV.", "Light of 589 nm lies above the direct gap, so the index there is the real part of a complex one, which we haven't tested and which can change fast with the wavelength. The mean index rises by 0.4257 from 656 to 486 nm, for an Abbe number of 7.4, which doesn't count, since the crystal absorbs at or near those wavelengths.", "The mean indices, the absorption, its onsets and the efficiency are from n and k averaged over the three principal polarisations, whose permittivities are the eigenvalues of the complex tensor. The electronic permittivity is the mean of those eigenvalues in the static limit, and so needn't be the mean index squared. At 589 nm the three polarisations have indices of 3.88, 3.88 and 4.67, and coefficients 4πk/λ of 0.10, 0.10 and 17 per μm. Where the polarisations differ much, a real film or powder can be far from their mean, depending on its grains' size and orientation.", "Sunlight (AM1.5G) offers 24.6 mA/cm² above the band gap of 1.63 eV, of which a film 500 nm thick on a mirror, with no reflection at its front, absorbs 14.8 by direct transitions. With only the radiative loss of a perfect absorber with that gap, a film's efficiency would be 17.9%. With so indirect a gap a real film also absorbs with a phonon's help, as silicon does, and could be far more efficient."]}, "run_times": {"this_property": ["HSE06 single point with band energies (8 atoms, 128 k-points, bands at 5 k-points): 19 s on 16 vCPUs (AMD EPYC).", "r²SCAN single point with independent-particle optics (8 atoms, 300 k-points, 89 bands, k·p interpolation between the k-points): 36 s on 4 vCPUs (AMD EPYC).", "r²SCAN single point with independent-particle optics (8 atoms, 300 k-points, 1 k-point for the optics, 22 empty bands): 10 s on 4 vCPUs (AMD EPYC).", "Together these used 8.1 vCPU-minutes."]}}